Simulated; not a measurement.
{"formula": "La2BiH3", "space_group": "C2/m", "property": "relaxed structure and formation energy", "method": {"name": "r²SCAN", "program": "dft", "known_error": "On compounds other than oxides and halides in our tests, it missed measured formation enthalpies by 0.06 eV per atom and volumes by 1.6% on average. Its competing phases and elements may have used any of our builds. Put on one zero, their energies agreed within 0.13 meV per atom in nine of ten, but about one magnetic run in fifty ended in another state."}, "notes": ["A learned potential took the relaxation's first steps, and DFT finished it. No distortion of lower symmetry was looked for, except any that an order of spins or orbitals brings, so the crystal may be unstable against one.", "The values with spin–orbit coupling rest on a further run, with no atom moved. All the others leave it out.", "The hull is built from a list of measured and predicted phases of these elements, in the same method. Most of those were relaxed by a learned potential and then loosely by DFT, which in a few left the potential's cell as it was.", "Without spin–orbit coupling, which lowers free atoms of Tl, Pb, Bi and Po, the cohesive energy is too high.", "The formation energy leaves out zero-point energy, which matters with so much hydrogen.", "A label such as La1 counts that element's sites, in the structure's order.", "The formation energy is relative to double hcp La, rhombohedral Bi and H₂ molecules.", "Our list of phases has no other structure of this formula, so none was compared.", "Its two gaps alone don't show whether spin–orbit coupling has inverted the bands.", "Without spin–orbit coupling, the gap in r²SCAN of a compound of Pb, Bi or Po can be far wider than the real one, as it is in PbTe and Bi₂Te₃.", "With spin–orbit coupling a gap in r²SCAN is usually too narrow, unless the bands are inverted, so it needn't be nearer the real one than the gap without."], "values": {"formation_energy_eV_per_atom": -0.882, "energy_above_hull_meV_per_atom": 11, "cohesive_energy_eV_per_atom": 3.74, "band_gap_eV": 0.78, "gap_is_direct": false, "least_direct_gap_eV": 0.98, "density_g_per_cm3": 7.0, "volume_Å3_per_atom": 19.36, "magnetic_order": "none", "formation_energy_with_spin_orbit_eV_per_atom": -0.877, "band_gap_with_spin_orbit_eV": 0.52, "least_direct_gap_with_spin_orbit_eV": 0.71, "dimensions_of_bonding": 3, "is_polar": false, "nearest_neighbours_Å": {"H–H": 2.26, "La–H": 2.32, "La–Bi": 3.32}, "neighbours": {"La1": "5 H at 2.33 to 2.46 Å, 4 Bi (2 at 3.41 and 2 at 3.52 Å) and 4 La (1 at 3.75, 2 at 3.85 and 1 at 4.02 Å)", "La2": "6 H at 2.32 to 2.63 Å, 3 Bi (2 at 3.32 and 1 at 3.40 Å) and 2 La at 3.85 Å", "Bi": "7 La at 3.32 to 3.52 Å", "H1": "1 H at 2.26 Å and 4 La (1 at 2.44, 1 at 2.46 and 2 at 2.63 Å)", "H2": "1 H at 2.26 Å and 4 La (1 at 2.45, 1 at 2.46 and 2 at 2.59 Å)", "H3": "3 La (1 at 2.32 and 2 at 2.33 Å)"}, "lowest_mixture_of_other_formulas": [{"formula": "LaH3", "space_group": "P6_3cm", "share_of_atoms": 0.667, "formation_energy_eV_per_atom": -0.683, "structure_is_by_analogy": true}, {"formula": "LaBi", "space_group": "Fm-3m", "share_of_atoms": 0.333, "formation_energy_eV_per_atom": -1.312, "structure_is_from": "the Materials Project"}], "energy_above_that_mixture_meV_per_atom": 11}, "structure": {"cell": {"a": 16.049, "b": 4.196, "c": 7.603, "beta": 114.85}, "sites": [["La", "4i", 0.0275, 0, 0.2656], ["La", "4i", 0.298, 0, 0.3173], ["Bi", "4i", 0.3666, 0, 0.9511], ["H", "4i", 0.0946, 0, 0.6198], ["H", "4i", 0.1921, 0, 0.4752], ["H", "4i", 0.4382, 0, 0.5873]], "relaxed_in": "r²SCAN", "before_relaxation": {"source": "a calculated one from the Alexandria database", "space_group": "C2/m", "cell": {"a": 15.986, "b": 4.189, "c": 7.55, "beta": 114.76}, "sites": [["La", "4i", 0.0267, 0, 0.265], ["La", "4i", 0.2992, 0, 0.3212], ["Bi", "4i", 0.366, 0, 0.9487], ["H", "4i", 0.0959, 0, 0.6198], ["H", "4i", 0.1918, 0, 0.4755], ["H", "4i", 0.4404, 0, 0.5889]]}}, "notes_on_the_results": {"notes": ["Through its 5 H, La1 shares faces with 2 La, an edge with 1 La, and corners with 5 La (La–H–La 117 to 128°). Through its 6 H, La2 shares faces with 2 La, edges with 4 La, and corners with 3 La (La–H–La 117 to 120°). That count leaves out Bi.", "The relaxed crystal is itself among the listed phases, one from Alexandria.", "No moments survive from a start with parallel spins.", "The band gap is indirect, from a point near k = (0, 0.08, 0) to a point near k = (1, 0.24, 0). The least direct gap lies at a point near k = (0, 0.07, 0). Here k is in the reciprocal axes of the conventional cell."]}, "run_times": {"relaxation_and_ground_state": ["The learned potential PET-MAD, first guess at the structure, which DFT may not use (12 atoms): 15 s on 4 vCPUs (AMD EPYC).", "r²SCAN single point, 4 runs (12 atoms): from 16 s (48 k-points) to 37 s (192 k-points) on 4 vCPUs (Intel Xeon), summing to 1.8 min.", "r²SCAN relaxation (12 atoms, 80 k-points, 6 steps): 9 s on 16 vCPUs (Intel Xeon).", "r²SCAN single point with band energies (12 atoms, 108 k-points, bands at 179 k-points): 6 s on 16 vCPUs (AMD EPYC).", "r²SCAN single point with band energies, 2 runs (12 atoms, 108 k-points): 21 s (bands at 29 k-points) and 47 s (bands at 37 k-points) on 4 vCPUs (Intel Xeon).", "r²SCAN+SOC single point with band energies, 2 runs (12 atoms, 48 k-points): 8 s (with a search for the band edges over many further k-points) and 9 s (bands at 14 k-points) on 16 vCPUs (AMD EPYC).", "Together these used 21 vCPU-minutes."]}}